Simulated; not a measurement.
{"formula": "Ta4AlC3", "space_group": "P6_3/mmc", "property": "relaxed structure and ground state", "method": {"name": "BEEF-vdW", "program": "VASP 6.6.1", "in_general": "The crystal is relaxed with density functional theory in VASP, a plane-wave PAW code, using BEEF-vdW, a nonlocal van der Waals functional that was trained on molecules, solids and surfaces, with spin. DFT starts from a learned potential's guess (PET-MAD or PET-OMat) where that lies near the starting structure, and from the starting structure too where the guess goes far. A few collinear magnetic orders are tried wherever a moment survives, and the relaxation keeps the starting symmetry unless such an order lowers it. All this is at 0 K, for perfectly ordered crystals, without zero-point energy, spin–orbit coupling or a Hubbard U. VASP gives the energies, forces and stresses, and our own optimiser moves the atoms and the cell, with the stress corrected for the finite cutoff.", "caveats": ["Two forms have this group. This is α, of the Ti₄AlN₃ type, and β is calculated apart."]}, "values": {"volume_Å3_per_atom": 12.91, "density_g_per_cm3": 12.65, "formation_energy_eV_per_atom": -0.565, "band_gap_eV": 0.0, "magnetic_order": "none"}, "structure": {"cell": {"a": 3.135, "c": 24.262}, "sites": [["Ta", "4e", 0, 0, 0.1574], ["Ta", "4f", "1/3", "2/3", 0.0552], ["Al", "2c", "1/3", "2/3", 0.25], ["C", "2a", 0, 0, 0], ["C", "4f", "1/3", "2/3", 0.6079]], "relaxed_in": "BEEF-vdW", "starting_structure": "a measured one from the Crystallography Open Database", "before_relaxation": {"space_group": "P6_3/mmc", "cell": {"a": 3.112, "c": 24.111}, "sites": [["Ta", "4e", 0, 0, 0.158], ["Ta", "4f", "1/3", "2/3", 0.0548], ["Al", "2c", "1/3", "2/3", 0.25], ["C", "2a", 0, 0, 0], ["C", "4f", "1/3", "2/3", 0.6079]]}}, "measured": ["Measured at an unlisted temperature: a = 3.112 Å and c = 24.111 Å (Etzkorn et al., Inorganic Chemistry, 2007; COD 4307746). The relaxed volume is 2.1% larger. In the measured cell, the relaxed fractional coordinates put every atom within 0.02 Å of its measured place."], "notes_on_the_results": {"notes": ["Relaxed Ta₄AlC₃: space group P6_3/mmc, 16 atoms in the primitive cell, 12.91 Å³ per atom, 12.65 g/cm³", "Neighbours: Ta1 has 3 C at 2.17 Å, 3 Al at 2.89 Å and 9 Ta (3 at 3.07 and 6 at 3.14 Å). Ta2 has 6 C (3 at 2.22 and 3 at 2.25 Å) and 12 Ta (3 at 3.07, 6 at 3.14 and 3 at 3.23 Å) [TaC₆ octahedron]. Al has 6 Ta at 2.89 Å and 6 Al at 3.14 Å [anticuboctahedron]. C1 has 6 Ta at 2.25 Å. C2 has 6 Ta (3 at 2.17 and 3 at 2.22 Å).", "Formation energy: −0.565 eV per atom, from bcc Ta (space group Im-3m), fcc Al (space group Fm-3m) and graphite (space group P6_3/mmc).", "Magnetism: no moments. No lower state came from starting with parallel spins.", "Band gap (BEEF-vdW): none, so it is a metal. The density of states at the Fermi level, averaged over about 0.1 eV, is 0.36 per eV per atom."]}, "run_times": {"this_calculation": ["VASP, BEEF-vdW single point, 4 runs (16 atoms): from 44 s (200 k-points, light settings) to 2.4 min (200 k-points, spin-polarised, light settings) on 32 vCPUs, summing to 5.7 min.", "The learned potential PET-OMat, finite-difference Hessian to precondition DFT's relaxation, 2 runs (16 atoms): 9 s each on 4 vCPUs (Intel Xeon).", "VASP, BEEF-vdW relaxation, 2 runs (16 atoms): 5.5 min (200 k-points, 5 steps) and 6.0 min (338 k-points, 3 steps) on 32 vCPUs.", "VASP, BEEF-vdW single point with band energies (16 atoms, 294 k-points, bands at 90 k-points): 7.7 min on 32 vCPUs (AMD EPYC).", "Together these used 13 vCPU-hours."]}}